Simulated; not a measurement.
{"formula": "La12Co5Ir", "space_group": "C2/m", "property": "magnetic ground state among collinear orders", "method": {"name": "r²SCAN+rVV10", "program": "dft", "known_error": "On metals of V to Ni other than oxides and halides in our tests, it told rightly whether a magnet has a net moment or is an antiferromagnet in 82 of 96, made strong magnets' net moments 14% too large on average, and gave moments to 13 of 22 that have no magnetic order. Its competing phases and elements may have used any of our builds. Put on one zero, their energies agreed within 0.13 meV per atom in nine of ten, but about one magnetic run in fifty ended in another state."}, "notes": ["The values leave out spin–orbit coupling.", "r²SCAN puts the magnetic metals Cr, Fe and Co too low in energy beside many of their compounds, so one that has been made can seem unstable, most of all where that element is among its competing phases."], "structure": {"cell": {"a": 7.098, "b": 12.309, "c": 12.701, "beta": 100.13}, "sites": [["La", "4i", 0.1198, 0, 0.3822], ["La", "4i", 0.3011, 0, 0.8863], ["La", "8j", 0.1351, 0.3283, 0.3825], ["La", "8j", 0.2014, 0.1657, 0.1123], ["Co", "2a", 0, 0, 0], ["Co", "4g", 0, 0.334, 0], ["Co", "4h", 0, 0.1667, 0.5], ["Ir", "2d", 0, 0.5, 0.5]], "relaxed_in": "r²SCAN+rVV10", "starting_structure": "a calculated one from the Alexandria database"}, "values": {"magnetic_order": "none", "kind_of_order_is_decided_in_this_method": true, "net_moment_μB_per_formula_unit": 0.0}, "ground_state": {"method": "r²SCAN+rVV10", "program": "dft", "energy_above_hull_meV_per_atom": 117}, "notes_on_the_results": {"notes": ["No lower state came from starting with parallel or opposed spins. The relaxation ended with a net 0.21 μB in its cell of 18 atoms, which counts as only a trace, so the final run had no spin."]}}